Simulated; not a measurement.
{"series": "Reductive elimination of H–I from MH3I, in the gas", "what_changes": "the central atom, M", "about": "These values are gathered from the members' own records, and the series may have further members that aren't given here. A pair of members is compared in the methods that have both. The methods disagree on it if two put it in opposite orders, each by more than any stated margin, and it's otherwise too close to tell if one is within that margin. Signs are counted likewise. A percentage is null where the mean size is within the margin. Agreement between methods doesn't show that they're right.", "quantities": [{"quantity": "the reaction's enthalpy at 298 K, in kJ/mol", "methods_and_checks": ["Single points, in Gaussian bases, on PBE0-D3(BJ) structures, with shared vibrational and spin–orbit terms. CCSD(T) is in a triple-zeta basis, with MP2's correction to quadruple zeta. A member may never have been made. The check that follows covers only the members that are marked as within it. On 16 measured enthalpies of reductive elimination (of H2, CH4, SiH4 or a halogen, mostly from groups 13 and 14), ωB97M-V is off by a mean of 11 kJ/mol (3.7%), and passes the marks that were set beforehand."], "members": [{"member": "SiH3I", "note": "It's within the check.", "ωB97M-V": 296.2, "PBE0-D3(BJ)": 315.7, "r²SCAN-D4": 321.2, "ωB97M(2)": 303.0, "CCSD(T)": 297.9}, {"member": "GeH3I", "ωB97M-V": 215.9, "PBE0-D3(BJ)": 234.3, "r²SCAN-D4": 239.4, "ωB97M(2)": 228.8, "CCSD(T)": 220.8}, {"member": "SnH3I", "ωB97M-V": 179.9, "PBE0-D3(BJ)": 188.4, "r²SCAN-D4": 190.5, "ωB97M(2)": 186.0, "CCSD(T)": 174.7}], "agreement": {"margin": 4.0, "all methods": {"on_each_member's_sign": {"agree": 3, "disagree": 0}, "on_each_pair's_order": {"agree": 3, "disagree": 0}}, "PBE0-D3(BJ) against ωB97M-V": {"on_each_member's_sign": {"agree": 3, "disagree": 0}, "on_each_pair's_order": {"agree": 3, "disagree": 0}, "mean_difference": 15.5, "mean_absolute_difference_as_percent_of_the_mean_size": 6.7, "mean_absolute_difference_in_changes_between_members_as_percent_of_their_mean_size": 9.5}, "r²SCAN-D4 against ωB97M-V": {"on_each_member's_sign": {"agree": 3, "disagree": 0}, "on_each_pair's_order": {"agree": 3, "disagree": 0}, "mean_difference": 19.7, "mean_absolute_difference_as_percent_of_the_mean_size": 8.5, "mean_absolute_difference_in_changes_between_members_as_percent_of_their_mean_size": 12.4}, "ωB97M(2) against ωB97M-V": {"on_each_member's_sign": {"agree": 3, "disagree": 0}, "on_each_pair's_order": {"agree": 3, "disagree": 0}, "mean_difference": 8.6, "mean_absolute_difference_as_percent_of_the_mean_size": 3.7, "mean_absolute_difference_in_changes_between_members_as_percent_of_their_mean_size": 5.8}, "CCSD(T) against ωB97M-V": {"on_each_member's_sign": {"agree": 3, "disagree": 0}, "on_each_pair's_order": {"agree": 3, "disagree": 0}, "mean_difference": 0.467, "mean_absolute_difference_as_percent_of_the_mean_size": 1.7, "mean_absolute_difference_in_changes_between_members_as_percent_of_their_mean_size": 8.7}}}, {"quantity": "the saddle point's enthalpy over the separate reactants at 298 K, in kJ/mol", "methods_and_checks": ["Single points, in Gaussian bases, on PBE0-D3(BJ) structures, with shared vibrational and spin–orbit terms. CCSD(T) is in a triple-zeta basis, with MP2's correction to quadruple zeta. A member may never have been made. The check that follows covers only the members that are marked as within it. A check on 9 measured activation energies (of β-hydride elimination from alkyls of B, Al and Ga, and of the decay of SiH4, Si2H6 and GeH4) missed its marks, as only 5 gave a saddle in PBE0. With ωB97M-V added for such saddles, 9 of the same cases give one, and ωB97M-V is off by a mean of 10 kJ/mol (6.3%), and most on Si2H6, whose saddle lies under its products. Its changes between like molecules are 83% off, and too few are clear for a verdict."], "members": [{"member": "SiH3I", "note": "In enthalpy the saddle lies below the separate products, so parting those takes more than this barrier.", "ωB97M-V": 277.3, "PBE0-D3(BJ)": 280.9, "r²SCAN-D4": 287.9, "ωB97M(2)": 286.0, "CCSD(T)": 282.1}, {"member": "GeH3I", "note": "In enthalpy the saddle lies below the separate products, so parting those takes more than this barrier.", "ωB97M-V": 199.9, "PBE0-D3(BJ)": 206.2, "r²SCAN-D4": 209.1, "ωB97M(2)": 212.1, "CCSD(T)": 204.6}, {"member": "SnH3I", "ωB97M-V": 186.9, "PBE0-D3(BJ)": 165.6, "r²SCAN-D4": 156.6, "ωB97M(2)": 189.3, "CCSD(T)": 173.6}], "agreement": {"margin": 4.0, "all methods": {"on_each_member's_sign": {"agree": 3, "disagree": 0}, "on_each_pair's_order": {"agree": 3, "disagree": 0}}, "PBE0-D3(BJ) against ωB97M-V": {"on_each_member's_sign": {"agree": 3, "disagree": 0}, "on_each_pair's_order": {"agree": 3, "disagree": 0}, "mean_difference": -3.8, "mean_absolute_difference_as_percent_of_the_mean_size": 4.7, "mean_absolute_difference_in_changes_between_members_as_percent_of_their_mean_size": 30.5}, "r²SCAN-D4 against ωB97M-V": {"on_each_member's_sign": {"agree": 3, "disagree": 0}, "on_each_pair's_order": {"agree": 3, "disagree": 0}, "mean_difference": -3.5, "mean_absolute_difference_as_percent_of_the_mean_size": 7.5, "mean_absolute_difference_in_changes_between_members_as_percent_of_their_mean_size": 45.2}, "ωB97M(2) against ωB97M-V": {"on_each_member's_sign": {"agree": 3, "disagree": 0}, "on_each_pair's_order": {"agree": 3, "disagree": 0}, "mean_difference": 7.77, "mean_absolute_difference_as_percent_of_the_mean_size": 3.5, "mean_absolute_difference_in_changes_between_members_as_percent_of_their_mean_size": 10.8}, "CCSD(T) against ωB97M-V": {"on_each_member's_sign": {"agree": 3, "disagree": 0}, "on_each_pair's_order": {"agree": 3, "disagree": 0}, "mean_difference": -1.27, "mean_absolute_difference_as_percent_of_the_mean_size": 3.4, "mean_absolute_difference_in_changes_between_members_as_percent_of_their_mean_size": 20.0}}}]}